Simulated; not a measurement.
{"formula": "BaCuB2O5", "space_group": "C2", "property": "magnetic ordering temperature, exchange couplings and magnons", "method": {"name": "r²SCAN fit to collinear orders' energies, with a classical Monte Carlo", "program": "The DFT code and UppASD 6.0.2", "known_error": "On insulators in our tests, it came within a quarter of the measured ordering temperature for 8 of 17, and was mostly too high."}, "notes": ["These values belong to the calculated collinear order, which may well not be the real one, and another order would have others.", "The couplings are from the energies of collinear orders, with the relaxed crystal held. 20 runs were made, in cells of up to 36 atoms. The k-meshes have 24 to 48 points.", "The Curie–Weiss temperature is much rougher than an ordering temperature, and can have the wrong sign where couplings compete.", "With the same couplings, quantum spins S would have mean-field and Curie–Weiss temperatures (S + 1)/S times as large as these classical ones.", "The remaining notes are on the crystal's structure and ground state.", "r²SCAN can choose the wrong magnetic order, or give one to a crystal that really has none."], "caution": "Some of these results are doubtful; see the notes after them.", "values": {"curie_temperature_K": null}, "structure": {"cell": {"a": 6.47, "b": 9.159, "c": 4.02, "beta": 96.25}, "sites": [["Ba", "2a", 0, 0, 0], ["Cu", "2b", 0, 0.5893, 0.5], ["B", "4c", 0.1795, 0.3043, 0.405], ["O", "2b", 0, 0.2343, 0.5], ["O", "4c", 0.1867, 0.7243, 0.7559], ["O", "4c", 0.2157, 0.4482, 0.4708]], "relaxed_in": "r²SCAN", "starting_structure": "a measured one from the Crystallography Open Database"}, "ground_state": {"method": "r²SCAN", "program": "dft", "energy_above_hull_meV_per_atom": 17, "magnetic_order": "ferromagnetic", "kind_of_order_is_decided_in_this_method": false}, "notes_on_the_results": {"notes": ["This fit gave KCuF₃ five times its measured temperature, so with spins on Cu none of the figures below is given as a value.", "They are fitted to E = −Σ J e·e over pairs of unit vectors, so a positive J favours parallel spins. There are 7 couplings, out to 8.0 Å, which take in those of longer bonds. Of the couplings, 1 is too small to tell from none, and taken as none. The fit misses the energies by 0.00 meV per spin, where those energies span 2.7 meV per spin. The spins are Cu 1.0 μB, by the orders' net moments. One of the orders lies 0.28 meV per spin below the calculated order.", "The chief couplings in meV, each with the first atom's number of such neighbours: Cu–Cu −0.12 (2 at 4.02 Å), +0.61 (4 at 5.61 Å), −0.03 (2 at 6.47 Å), +0.01 (4 at 6.69 Å), −0.02 (4 at 7.10 Å), −0.01 (2 at 7.98 Å).", "All of one atom's couplings add up to: Cu +2.09 meV.", "Cooled in UppASD, the model ends in another collinear order, 0.28 meV per spin below this order. That gain is 21.2% of the cooled state's energy. In that state the Cu–Cu pairs at 4.02 Å that are parallel in this order have a mean cosine of −1.00, and the Cu–Cu pairs at 7.10 Å that are parallel in this order have a mean cosine of −1.00.", "In a classical Monte Carlo (UppASD) the cooled state orders at 6.7 K, against 10 K in mean field. That state isn't the collinear order that was calculated. The Curie–Weiss temperature is +8.1 K.", "The remaining notes are on the crystal's structure and ground state.", "The magnetic order is undecided, since the lowest states are too close to rank with confidence.", "The gap depends on the order: in r²SCAN and on the same k-points, another state, with opposed spins and no net moment, has a gap that is 0.06 eV wider.", "Without a U, the gap in r²SCAN of a compound with moments on an open d shell can be several times too narrow."]}, "run_times": {"this_property": ["r²SCAN single point, 6 runs (18 atoms, spin-polarised): from 21 s to 58 s (both of those: 45 k-points) on 4 vCPUs, summing to 3.8 min.", "r²SCAN single point, 14 runs (spin-polarised): from 9 s (18 atoms, 48 k-points) to 52 s (36 atoms, 24 k-points) on 16 vCPUs, summing to 6.3 min.", "UppASD, classical Heisenberg Monte Carlo temperature scan with the model's ground state (1 spin and 9 couplings per cell, supercells of some thousands of spins): 28 s on 16 vCPUs (AMD EPYC).", "Together these used 2.1 vCPU-hours."]}}